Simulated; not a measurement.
{"formula": "Sr3GeSe4", "space_group": "Pmm2", "property": "infrared spectrum", "method": {"name": "r²SCAN+rVV10, from the harmonic vibrations at Γ and the Born charges, with the response to a field in r²SCAN", "program": "dft", "known_error": "In our tests of r²SCAN on 200 measured infrared and Raman lines of 41 crystals, half of the frequencies were within 1.6% and nine in ten within 7%, soft ones worst, but no intensity was compared with a measurement."}, "notes": ["By symmetry, the optical modes are 2A2, seen in Raman spectra alone; and 7A1 + 5B1 + 7B2, seen in both Raman and infrared spectra.", "Only a few kinds of bond are examined in naming a mode's motion, so it may also stretch others.", "The lines are at their harmonic, transverse frequencies. Stability away from Γ wasn't calculated. Intensities are areas, averaged over directions and for a mole of the formula as it's written. A relative one has the largest as 100, and is null where symmetry forbids the line. Brackets give the direction of the field that is absorbed. Only the main shares of the kinetic energy are given.", "The remaining notes are on the crystal's structure and ground state.", "The gap in r²SCAN+rVV10 is typically 20 to 30% too narrow, by our tests."], "caution": "The crystal's structure or ground state is in some doubt; see the notes after the results.", "values": {"infrared_active_lines": 19, "strongest_line_cm-1": 30, "its_intensity_km_per_mol": 481, "total_intensity_km_per_mol": 2118, "highest_polar_longitudinal_frequency_cm-1": 209, "lines": [{"frequency_cm-1": 30, "symmetry": "B2 (∥ b)", "relative_intensity": 100, "raman_active": true, "kinetic_energy": "Ge 62%, Se 37%", "motion": "stretches Ge–Se"}, {"frequency_cm-1": 44, "symmetry": "B2 (∥ b)", "relative_intensity": 0, "raman_active": true, "kinetic_energy": "Sr 54%, Se 46%"}, {"frequency_cm-1": 44, "symmetry": "B1 (∥ a)", "relative_intensity": 20, "raman_active": true, "kinetic_energy": "Se 78%, Sr 15%"}, {"frequency_cm-1": 45, "symmetry": "A1 (∥ c)", "relative_intensity": 1, "raman_active": true, "kinetic_energy": "Se 56%, Ge 28%, Sr 16%"}, {"frequency_cm-1": 45, "symmetry": "A2", "relative_intensity": null, "raman_active": true, "kinetic_energy": "Sr 55%, Se 45%"}, {"frequency_cm-1": 59, "symmetry": "B1 (∥ a)", "relative_intensity": 41, "raman_active": true, "kinetic_energy": "Se 51%, Sr 33%, Ge 16%"}, {"frequency_cm-1": 63, "symmetry": "B1 (∥ a)", "relative_intensity": 48, "raman_active": true, "kinetic_energy": "Ge 66%, Sr 19%", "motion": "stretches Ge–Se"}, {"frequency_cm-1": 63, "symmetry": "A1 (∥ c)", "relative_intensity": 0, "raman_active": true, "kinetic_energy": "Sr 52%, Se 47%"}, {"frequency_cm-1": 101, "symmetry": "B2 (∥ b)", "relative_intensity": 4, "raman_active": true, "kinetic_energy": "Se 47%, Sr 45%"}, {"frequency_cm-1": 112, "symmetry": "A1 (∥ c)", "relative_intensity": 0, "raman_active": true, "kinetic_energy": "Se 63%, Sr 37%"}, {"frequency_cm-1": 118, "symmetry": "B2 (∥ b)", "relative_intensity": 18, "raman_active": true, "kinetic_energy": "Sr 61%, Se 33%"}, {"frequency_cm-1": 153, "symmetry": "B2 (∥ b)", "relative_intensity": 19, "raman_active": true, "kinetic_energy": "Se 65%, Sr 27%"}, {"frequency_cm-1": 153, "symmetry": "B1 (∥ a)", "relative_intensity": 59, "raman_active": true, "kinetic_energy": "Se 53%, Sr 47%"}, {"frequency_cm-1": 156, "symmetry": "A2", "relative_intensity": null, "raman_active": true, "kinetic_energy": "Se 55%, Sr 45%"}, {"frequency_cm-1": 156, "symmetry": "A1 (∥ c)", "relative_intensity": 59, "raman_active": true, "kinetic_energy": "Se 54%, Sr 46%"}, {"frequency_cm-1": 157, "symmetry": "B1 (∥ a)", "relative_intensity": 19, "raman_active": true, "kinetic_energy": "Se 55%, Sr 45%"}, {"frequency_cm-1": 157, "symmetry": "B2 (∥ b)", "relative_intensity": 2, "raman_active": true, "kinetic_energy": "Se 55%, Sr 45%"}, {"frequency_cm-1": 157, "symmetry": "A1 (∥ c)", "relative_intensity": 5, "raman_active": true, "kinetic_energy": "Sr 60%, Se 36%"}, {"frequency_cm-1": 159, "symmetry": "A1 (∥ c)", "relative_intensity": 1, "raman_active": true, "kinetic_energy": "Se 52%, Sr 44%"}, {"frequency_cm-1": 167, "symmetry": "A1 (∥ c)", "relative_intensity": 25, "raman_active": true, "kinetic_energy": "Ge 52%, Se 44%", "motion": "stretches Ge–Se"}, {"frequency_cm-1": 186, "symmetry": "B2 (∥ b)", "relative_intensity": 17, "raman_active": true, "kinetic_energy": "Se 68%, Sr 26%"}]}, "structure": {"cell": {"a": 4.287, "b": 12.236, "c": 4.424}, "sites": [["Sr", "1a", 0, 0, 0], ["Sr", "2h", 0.5, 0.2553, 0.4967], ["Ge", "1b", 0, 0.5, 0.0299], ["Se", "1c", 0.5, 0, 0.4996], ["Se", "1d", 0.5, 0.5, 0.3894], ["Se", "2g", 0, 0.2581, 0.9977]], "relaxed_in": "r²SCAN+rVV10", "starting_structure": "a calculated one from the Open Quantum Materials Database"}, "ground_state": {"method": "r²SCAN+rVV10", "program": "dft", "energy_above_hull_meV_per_atom": 69, "magnetic_order": "none"}, "notes_on_the_results": {"notes": ["The Born charges, as means over directions and each element's atoms, are 2.37 for Sr, 3.13 for Ge and −2.56 for Se. A line's dipole needn't follow from the mean Born charges, since their principal values run from 1.25 to 4.53 for Ge and from −4.73 to −1.52 for Se.", "The remaining notes are on the crystal's structure and ground state.", "The crystal's relaxation began in space group Pm with 8 atoms in the primitive cell, and ended within 0.03 Å of the higher symmetry of space group Pmm2.", "Another structure of this formula, one from Alexandria in space group Pmn2_1, lies 19 meV per atom below the crystal."]}, "run_times": {"this_property": ["r²SCAN+rVV10 finite-difference Γ-point phonons with their ground state (8 atoms, 100 k-points): 4.5 min on 16 vCPUs (Intel Xeon).", "r²SCAN DFPT permittivity and Born charges with their ground state (8 atoms, 100 k-points, 528-point k-mesh for the density and further k-points of its own for the field's response): 3.0 min on 16 vCPUs (Intel Xeon).", "Together these used 2.0 vCPU-hours."]}}